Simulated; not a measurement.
{"formula": "Nb14VGa", "space_group": "P4/mmm", "property": "orbital make-up of the electronic states", "method": {"name": "r²SCAN, with Löwdin's projections of the states", "program": "our DFT code", "known_error": "In our tests on 61 crystals, our DFT code and VASP agreed within 0.05 eV on a centre and 1 point on a share nine times in ten, but another choice of orbitals often changes a share by 10 to 60% of itself, and typically moves a centre by 0.1 eV, or by 0.3 for an early metal's d and 0.7 for a metal's p."}, "notes": ["Our DFT code projects the states on free atoms' orbitals, made orthogonal by Löwdin's method, and our own script averages over energy, so counts and shares are approximate.", "A shell's centre is the mean energy of the middle 80% of its filled states, over all its element's atoms, and its marks are the means around their 10% and 90% points. Its count includes its share of the bonds, so a formally empty shell has one too.", "Energies are from the Fermi level, and states are counted down to −17 eV. A shell may have gaps between its marks, so its centre is a mean and needn't be a level. Weight in a distant band can pull a mark far out, and the centre too.", "Densities of states are of both spins, and are converged to about 5%, except beside narrow peaks and in dips. Those at the Fermi level are averaged over about 0.1 eV, so beside a steep edge they take in its tail.", "The rest of the states lies in shells that aren't named, such as most elements' outer s, or in no orbital, as between the atoms. Most metals' empty p shells aren't projected on, so their neighbours' counts and shares take in part of that weight."], "caution": "The crystal's structure or ground state is in some doubt; see the notes after the results.", "values": {"filled_shells": {"Nb 4d": {"electrons_per_atom": 4.2, "centre_eV": -1.77, "lower_mark_eV": -3.4, "upper_mark_eV": -0.4}, "V 3d": {"electrons_per_atom": 3.8, "centre_eV": -1.37, "lower_mark_eV": -2.8, "upper_mark_eV": -0.3}, "Ga 4s": {"electrons_per_atom": 1.1, "centre_eV": -7.12, "lower_mark_eV": -7.6, "upper_mark_eV": -3.8}, "Ga 4p": {"electrons_per_atom": 2.3, "centre_eV": -2.71, "lower_mark_eV": -4.3, "upper_mark_eV": -0.7}}, "states_at_the_fermi_level_per_eV_per_atom": 1.26, "mean_states_per_eV_per_atom_in_ranges_from_the_fermi_level": {"−1.5 to 0 eV": 1.33, "−0.3 to 0 eV": 1.22, "0 to 0.3 eV": 0.95, "0 to 1.5 eV": 0.71}, "shares_at_the_fermi_level_percent": {"Nb 4d": 80, "V 3d": 5, "Ga 4p": 2, "Ga 4s": 1, "the rest": 12}, "states_at_the_fermi_level_per_eV_per_atom_of_its_element": {"Nb 4d": 1.15, "V 3d": 1.1, "Ga 4s": 0.13, "Ga 4p": 0.4}}, "structure": {"cell": {"a": 6.567, "c": 6.544}, "sites": [["Nb", "1a", 0, 0, 0], ["Nb", "1c", 0.5, 0.5, 0], ["Nb", "2e", 0, 0.5, 0.5], ["Nb", "2f", 0, 0.5, 0], ["Nb", "8r", 0.2466, 0.2466, 0.25], ["V", "1b", 0, 0, 0.5], ["Ga", "1d", 0.5, 0.5, 0.5]], "relaxed_in": "r²SCAN", "starting_structure": "a calculated one from the Alexandria database"}, "ground_state": {"method": "r²SCAN", "program": "our DFT code", "energy_above_hull_meV_per_atom": 48, "magnetic_order": "antiferromagnetic"}, "notes_on_the_results": {"notes": ["Within 1.5 eV of the Fermi level the density of states, per eV and atom and averaged over about 0.1 eV, is highest (1.73) at −1.40 eV. It stays above half of that from −2.28 to +0.18 eV, which reaches beyond those 1.5 eV. Within 1.5 eV of the Fermi level it is lowest (0.44) at +1.20 eV.", "The remaining notes are on the crystal's structure and ground state.", "Only some starts reach its moments, and DFT often gives such a metal moments that the real one lacks, so this one's may not be real."]}, "run_times": {"this_property": ["Our DFT code, r²SCAN single point with density of states (32 atoms, 6×6×6 k-mesh, 10×10×10 k-mesh for the density of states, spin-polarised): 5.0 min on 16 vCPUs (AMD EPYC)."]}}